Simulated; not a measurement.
{"formula": "Ba2RhCu", "space_group": "R3m", "property": "one free layer's structure and bands, and the energy to peel it off the crystal", "method": {"name": "r²SCAN+rVV10", "program": "dft", "known_error": "Layers with moments or a Hubbard U are all but untested against measurement, and in our tests of r²SCAN+rVV10 on others its exfoliation energies lay within the wide scatter of measurements for three crystals and 35% under the one measurement for a fourth, and of gapless layers only graphene has been compared, whose work function it put 0.3 eV too low."}, "notes": ["The layer's values leave out spin–orbit coupling.", "r²SCAN can give a metal moments that the real one lacks, so the layer's may be false, and so may the bands that it has with them.", "The layer was relaxed with about 14 Å of vacuum between its images, keeping its symmetry, and wasn't tested for distortions or unstable vibrations. Its cell is converged to about 0.3% by its stress, with any steps made between relaxations in fixed cells.", "The space group and the ground state are the bulk crystal's, as are the sizes of the errors in the later notes, though their warnings about the method hold for the layer too."], "caution": "Some of these results are doubtful; see the notes after them.", "structure": {"free_layer": {"layer_group_in_its_standard_setting": "p-6m2", "cell": {"a": 4.401, "b": 4.401, "gamma": 120.0}, "columns": ["element", "x", "y", "height_Å"], "atoms": [["Ba", 0.0, 0.0, -1.979], ["Ba", 0.0, 0.0, 1.979], ["Rh", 0.3333, 0.6667, 0.0], ["Cu", 0.6667, 0.3333, 0.0]], "relaxed_in": "r²SCAN+rVV10"}, "bulk_crystal": {"cell": {"a": 4.368, "c": 25.065}, "sites": [["Ba", "3a", 0, 0, 0], ["Ba", "3a", 0, 0, 0.1619], ["Rh", "3a", 0, 0, 0.4142], ["Cu", "3a", 0, 0, 0.7477]], "relaxed_in": "r²SCAN+rVV10", "starting_structure": "a calculated one from the Alexandria database"}}, "values": {"exfoliation_energy_meV_per_Å2": 37.2, "exfoliation_energy_meV_per_atom": 154, "layer_band_gap_eV": 0.0, "layer_states_at_fermi_level_per_eV_per_atom": 0.63, "layer_work_function_eV": 2.83, "layer_magnetic_order": "ferromagnetic", "layer_net_moment_μB_per_formula_unit": 0.66, "layer_thickness_between_outermost_nuclei_Å": 3.96, "layer_strain_when_freed_percent": 0.8, "layer_spacing_in_the_crystal_Å": 8.35, "shortest_contact_between_layers_Å": 4.98}, "ground_state": {"method": "r²SCAN+rVV10", "program": "dft", "energy_above_hull_meV_per_atom": 0, "magnetic_order": "none"}, "notes_on_the_results": {"notes": ["Those differ slightly, which adds to the error of any difference between the runs, and can by itself fail a check.", "Unlike the crystal, the free layer has moments, from a start with parallel spins, which alone was tried.", "The shortest contact between the crystal's layers is Ba–Ba, which may be partly a chemical bond, unlike those in the van der Waals crystals of our tests."]}, "run_times": {"this_property": ["r²SCAN+rVV10 single point (4 atoms, 1,352 k-points): 68 s on 4 vCPUs (AMD EPYC).", "r²SCAN+rVV10 single point (4 atoms, 1,352 k-points): 42 s on 16 vCPUs (AMD EPYC).", "r²SCAN+rVV10 single point, 4 runs (4 atoms, 169 k-points, cell with vacuum): from 21 s to 99 s (spin-polarised) on 4 vCPUs (AMD EPYC), summing to 5.0 min.", "r²SCAN+rVV10 relaxation in a fixed cell, 3 runs (4 atoms, 169 k-points, spin-polarised, cell with vacuum): from 50 s (4 steps) to 60 s (3 steps) on 16 vCPUs (AMD EPYC), summing to 2.7 min.", "r²SCAN+rVV10 single point with band energies (4 atoms, 169 k-points, bands at 90 k-points, spin-polarised, cell with vacuum): 44 s on 16 vCPUs (AMD EPYC).", "Together these used 91 vCPU-minutes."]}}